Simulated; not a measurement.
{"formula": "Mg2Ge", "space_group": "Fm-3m", "property": "an insulator's quasiparticle gap, as photoemission measures it", "method": {"name": "G₀W₀, starting from the crystal as relaxed in r²SCAN", "program": "dft", "settings": {"start": "HSE06"}, "as_run": ["G₀W₀ from HSE06, by the DFT code, on the structure that r²SCAN relaxed in the DFT code, with the screening's full dependence on frequency and without spin–orbit coupling or phonons."], "by_quantity": ["band gap, least direct gap: G₀W₀ from HSE06"], "in_general": "One step of many-body perturbation theory corrects a starting functional's band edges for screened exchange and correlation. Excitons, phonons and spin–orbit coupling, which usually lower absorption edges, are left out. Started from r²SCAN it averaged 0.1 eV above 24 simple solids' measured gaps, and started from HSE06 0.3, scattering by 0.2. From r²SCAN, shallow filled d levels left gaps too narrow, by 1.4 eV in CuCl and 0.5 in ZnO, probably partly because our basis is incomplete. The DFT code calculates the quasiparticle levels. Our own scripts extrapolate them in plane waves and k-points, interpolate the corrections onto the crystal's denser bands, and for heavy atoms may estimate spin–orbit coupling from its effect in r²SCAN."}, "notes": ["G₀W₀ from HSE06, by the DFT code, on the structure that r²SCAN relaxed in the DFT code, with the screening's full dependence on frequency and without spin–orbit coupling or phonons."], "structure": {"cell": {"a": 6.367}, "sites": [["Mg", "8c", 0.25, 0.25, 0.25], ["Ge", "4a", 0, 0, 0]], "relaxed_in": "r²SCAN", "starting_structure": "a measured one from the Crystallography Open Database"}, "values": {"band_gap_by_G₀W₀_from_HSE06_in_eV": 0.82, "least_direct_gap_by_G₀W₀_from_HSE06_in_eV": 1.96, "excess_of_the_least_direct_gap_over_the_band_gap_by_G₀W₀_from_HSE06_in_eV": 1.14}, "notes_on_the_results": {"notes": ["Band gap by G₀W₀: 0.82 eV, indirect, from Γ to X. The least direct gap is 1.96 eV, at Γ.", "In HSE06, G₀W₀'s two edge states lie 0.51 eV apart. With bare exact exchange in place of HSE06's exchange and correlation they would lie 4.5 eV apart, so screening takes back 3.6 eV. The quasiparticles' weights Z are 0.77 at the top and 0.79 at the bottom.", "Convergence: 216 k-points, with the screening and the empty bands cut off at 100 eV, give an unconverged 0.63 eV. Extrapolating the mesh, from 64 and 216 points, changes that by +0.02 eV. Extrapolating the basis, by runs with harder PAW files and cutoffs of up to 600 eV on a coarser mesh, changes it by +0.16 eV. The numerical error is about ±0.06 eV, mostly from the basis.", "Spin–orbit coupling narrows r²SCAN's gap by 0.07 eV."], "on_the_method": {"caveats": ["The numerical error is about ±0.06 eV, mostly from the basis."], "uncertainty_of_the_calculation": {"band gap": "0.06 eV"}}}, "run_times": {"this_calculation": ["G₀W₀@HSE06 quasiparticle energies with their ground state, 3 runs (3 atoms, 164 bands, 100 eV screening cutoff): from 10 s (2×2×2 k-mesh) to 3.0 min (6×6×6 k-mesh) on 4 vCPUs (Intel Xeon), summing to 3.8 min.", "G₀W₀@HSE06 quasiparticle energies with their ground state, 3 runs (3 atoms, 2×2×2 k-mesh): from 47 s (631 bands, 260 eV screening cutoff) to 16 min (2,171 bands, 600 eV screening cutoff) on 16 vCPUs (Intel Xeon), summing to 20 min.", "r²SCAN single point with band energies (3 atoms, 7×7×7 k-mesh, bands at 13 k-points): 4 s on 4 vCPUs (Intel Xeon).", "r²SCAN+SOC single point with band energies (3 atoms, 6×6×6 k-mesh, with a search for the band edges over many further k-points): 15 s on 4 vCPUs (Intel Xeon).", "Together these used 5.5 vCPU-hours."]}}